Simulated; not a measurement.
{"formula": "TaFeSb", "space_group": "F-43m", "property": "band gap under pressure", "method": {"name": "r²SCAN, from cells of slightly less and more volume with the shape and atoms relaxed, at 0 K", "program": "dft", "known_error": "In our tests of r²SCAN on nine mostly stiff crystals without moments, the gap's dE/d ln V was on average 1.0 eV from the measured one and its dE/dP 7 meV per GPa, though a soft crystal's error per GPa can be many times that."}, "notes": ["The slopes leave out spin–orbit coupling, which can change them."], "caution": "Some of these results are doubtful; see the notes after them.", "structure": {"cell": {"a": 5.914}, "sites": [["Ta", "4a", 0, 0, 0], ["Fe", "4c", 0.25, 0.25, 0.25], ["Sb", "4b", 0.5, 0.5, 0.5]], "relaxed_in": "r²SCAN", "starting_structure": "a calculated one from the Alexandria database"}, "values": {"gap_slope_with_pressure_meV_per_GPa": 1.8, "gap_slope_with_log_volume_eV": -0.35, "least_direct_gap_slope_with_log_volume_eV": -2.18, "hydrostatic_bulk_modulus_GPa": 190}, "ground_state": {"method": "r²SCAN", "program": "dft", "energy_above_hull_meV_per_atom": 0, "band_gap_eV": 1.08, "band_gap_with_spin_orbit_eV": 1.04, "magnetic_order": "none"}, "notes_on_the_results": {"notes": ["With 2% less and more volume (steps of 0.02 in ln V), and the shape and atoms relaxed, the pressure changes by +3.96 and −3.62 GPa, which is a bulk modulus of 190 GPa.", "The r²SCAN gap changes by +7 meV when squeezed and by −7 meV when stretched, so dE/d ln V is −0.35 eV and dE/dP is 1.8 meV per GPa.", "The least direct gap changes by +44 meV when squeezed and by −43 meV when stretched, so its dE/d ln V is −2.18 eV and its dE/dP is 11.5 meV per GPa.", "A slope of under 1 eV in the volume is within the method's error, so even its sign is unsure.", "The remaining notes are on the crystal's structure and ground state.", "Without spin–orbit coupling, a narrow gap in r²SCAN of a compound of Sb, Te, Hg or Tl can be too wide as well as too narrow."]}, "run_times": {"this_property": ["r²SCAN relaxation in a fixed cell, 3 runs (3 atoms, 9×9×9 k-mesh, 1 step): 6 to 7 s each on 4 vCPUs (AMD EPYC), summing to 19 s.", "r²SCAN single point with band energies, 3 runs (3 atoms, 6×6×6 k-mesh, bands at 34 k-points): 4 to 6 s each on 4 vCPUs (AMD EPYC), summing to 16 s.", "Together these used 2.3 vCPU-minutes."]}}